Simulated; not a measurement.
{"formula": "Y3VO5(OH)3", "space_group": "P2_1/m", "property": "Bader charges", "method": {"name": "r²SCAN+U (U = 1 eV on V), with Bader's analysis of the density", "program": "our DFT code", "known_error": "In our tests on over 100 crystals, our DFT code's and VASP's mean charges of an element differed by 0.01 e in the median, and by about 0.3 e at most, in perchlorates, where our DFT code's match a calculation with all the electrons."}, "notes": ["Sites are numbered by element in the order of the structure's list, and are given only where an element's atoms differ by 0.05 e or more.", "A Bader charge is not an oxidation state: in a salt it's usually smaller, and in an alloy it also counts how the atoms share the space.", "Our own script averages the atoms' charges, and gives any maximum of the density on a bond between two like atoms of a non-metal or metalloid to those atoms.", "The remaining notes are on the crystal's structure and ground state.", "r²SCAN+U can choose the wrong magnetic order, or give one to a crystal that really has none.", "A U can give moments to a compound with one d electron that really has none, as it does the metal SrVO₃, and VO₂, whose ions really pair."], "caution": "The crystal's structure or ground state is in some doubt; see the notes after the results.", "structure": {"cell": {"a": 5.538, "b": 10.292, "c": 5.908, "beta": 105.21}, "sites": [["Y", "2e", 0.229, 0.25, 0.2035], ["Y", "4f", 0.3145, 0.0394, 0.6949], ["V", "2e", 0.8125, 0.25, 0.5399], ["O", "2e", 0.4309, 0.25, 0.894], ["O", "2e", 0.9309, 0.25, 0.8361], ["O", "4f", 0.004, 0.6251, 0.5971], ["O", "4f", 0.2715, 0.02, 0.0639], ["O", "4f", 0.4589, 0.6303, 0.5395], ["H", "2e", 0.6104, 0.25, 0.9139], ["H", "4f", 0.1569, 0.5451, 0.0907]], "relaxed_in": "r²SCAN+U (U = 1 eV on V)", "starting_structure": "a calculated one from the Materials Project"}, "values": {"mean_charges_e": {"Y": 2.27, "V": 2.12, "O": -1.33, "H": 0.57}, "charges_of_unlike_sites_e": {"O1": -1.37, "O2": -1.17, "O3": -1.37, "O4": -1.35, "O5": -1.34}, "mean_basin_volumes_Å3": {"Y": 12.3, "V": 7.6, "O": 14.0, "H": 2.1}}, "ground_state": {"method": "r²SCAN+U", "program": "our DFT code", "energy_above_hull_meV_per_atom": 0, "magnetic_order": "ferromagnetic", "kind_of_order_is_decided_in_this_method": false}, "notes_on_the_results": {"notes": ["The remaining notes are on the crystal's structure and ground state.", "The magnetic order is undecided, since the lowest states are too close to rank with confidence.", "The gap depends on the order: in r²SCAN+U and on the same k-points, another state, with opposed spins and no net moment, has a gap that is 0.07 eV wider."]}, "run_times": {"this_property": ["Our DFT code, r²SCAN+U single point with Bader charges (30 atoms, 126 k-points, spin-polarised): 48 s on 16 vCPUs (AMD EPYC)."]}}